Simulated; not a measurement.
{"material": "amorphous SiO₂/largely crystalline HfO₂ with an oxide layer of 75% Mo and 25% Te", "family": "dipole layers between amorphous silica and largely crystalline hafnia", "design": {"dopant": "Te", "codopant": "Mo", "share": 75}, "added_cations_1e14_per_cm2": {"Mo": 5.44, "Te": 1.81}, "method": "Learned potentials made this structure. NEP89 quenched the two films, and PET-MAD relaxed them, and then, with every mass set to 25 u, melted the middle of the stack at 5000 K, held it at 3200 K for 4.5 ps, cooled it to 1400 K in 9 ps and then to 100 K, and relaxed it. r²SCAN at 500 eV (PAW, Γ point, dipole correction) then relaxed it for up to 12 steps, towards 0.12 eV/Å. Atoms tagged 0 stayed where the potentials put them, and those tagged 2 moved as one body. The undoped stacks' and crystalline oxides' values were calculated beforehand in the DFT code, with the same PAW files. A threshold shift is the vacuum step of a blank, which is the same stack with a layer of HfO₂, less this stack's.", "check_against_measurements": "This method missed its check: for six elements, differences between mean shifts were 0.32 V off, where 0.25 was allowed and predicting no change gives 0.44. That supports a large change's direction, and not its size. The other quantities are unchecked. No measured shift was compared for Mo. No measured shift was compared for Te.", "limits": "There is no silicon channel, gate metal or fixed charge, and the layer was put at the interface by hand. The potentials have no explicit long-range electrostatics. PET-MAD's energies favour large dipoles more than r²SCAN's do, so it probably exaggerates differences between layers. The slab's free faces can set its gap. The melt's height is fixed by an assumed volume for each oxide, which the added thickness mostly repeats.", "note": "This is one small glass. Its step scatters from glass to glass by 0.6 to 1.2 V, depending on the layer, so only the mean of many is a prediction. A state's shares are as the DFT code divides it among the atoms, and another division would give other shares.", "zero_of_the_shifts": "The blank only adds HfO₂ to HfO₂, which should shift nothing, yet its vacuum step lies 0.26 ± 0.05 V from that of the stack with no layer, for an unknown cause. So the zero of these shifts is unsure by about that much, and those from the blank were mostly more negative than the measured ones.", "threshold_shift_of_all_cells_V": {"mean": -0.479, "standard_error": 0.072, "cells": 123, "mean_from_the_stack_with_no_layer": -0.195}, "left_out_of_the_mean_because": "the gap was under 0.2 eV", "r2SCAN": {"vacuum_step_hafnia_less_silica_eV": -2.883, "slab_gap_eV": 0.048, "highest_filled_state_shares": {"O": 0.94, "Si": 0.05, "Hf": 0.0, "Mo": 0.01, "Te": 0.0}, "lowest_empty_state_shares": {"O": 0.37, "Si": 0.0, "Hf": 0.03, "Mo": 0.56, "Te": 0.03}, "threshold_shift_V": 0.88, "largest_force_left_eV_per_angstrom": 0.158, "dopants": {"Mo": {"effective_coordination_number": 3.91, "oxygen_bond_angstrom": 1.783, "share_of_its_oxygens_on_Si": 0.12, "share_of_its_oxygens_on_Hf": 0.33}, "Te": {"effective_coordination_number": 3.11, "oxygen_bond_angstrom": 1.901, "share_of_its_oxygens_on_Si": 0.0, "share_of_its_oxygens_on_Hf": 0.17}}, "Si_O_Si_bridges": 46, "oxygens_on_one_Si": 4, "O_O_bonds": 0}, "structure_from_the_learned_potentials": {"cell_angstrom": [10.5, 10.5, 31.0], "elements": "O O Si O Si Si Si O O O O Si O O O O O O O Si O Si O Si O Si Si O O Si O Si O O O O O Si O O Si O Si Si O O Si O O O O Si Si O O O Si O Si O O O O O O O O Si O Si Si O Hf O O Hf O Hf O O Hf O Hf O O O O O Hf Hf O O Hf O O O O Hf O O Hf O O O O O O O Hf Hf O O O O Hf O Hf O Hf Hf O O Hf Hf Hf O O Hf O O Hf O Hf O O O O Hf O Hf O O O O O O O O Mo O Te Mo O O Te O O O O O Mo O O O O O O Mo Mo O Mo O O O", "tags": "011100011011011010010101011011011011110001000101111110110001100010011101221111111222212112211211212112111122122121222221122211212222211122112121111111111111111111111111111111", "positions_angstrom": [[1.367, 3.552, 9.089], [3.034, 2.599, 10.815], [6.816, 4.992, 9.621], [4.24, 4.698, 11.896], [2.68, 0.043, 7.294], [1.785, 3.06, 7.593], [7.221, 2.867, 5.978], [4.666, 9.91, 12.802], [7.539, 8.446, 11.376], [1.906, 1.447, 7.526], [6.584, 0.469, 11.298], [3.988, 8.51, 12.365], [5.672, 4.278, 8.681], [2.047, 0.494, 18.69], [4.844, 7.162, 12.725], [3.459, 10.0, 8.64], [2.714, 3.273, 13.368], [0.466, 3.497, 6.668], [2.461, 7.602, 8.619], [1.097, 3.143, 13.251], [6.526, 1.433, 5.576], [0.998, 8.553, 13.105], [8.234, 2.994, 7.33], [7.619, 9.839, 10.652], [9.153, 5.465, 6.6], [5.406, 5.835, 11.984], [7.713, 1.83, 14.429], [6.089, 9.77, 6.81], [9.085, 0.098, 10.75], [5.676, 0.671, 12.596], [8.081, 5.749, 8.918], [0.131, 10.258, 10.562], [0.671, 3.281, 11.693], [5.876, 3.805, 6.19], [0.741, 1.69, 13.869], [0.347, 7.056, 13.153], [5.966, 6.079, 10.499], [1.46, 2.633, 10.425], [10.291, 7.312, 7.913], [7.688, 7.738, 7.388], [4.943, 3.433, 7.501], [8.97, 0.842, 14.692], [8.811, 6.591, 7.721], [9.366, 3.856, 6.448], [3.839, 0.305, 6.146], [3.726, 8.461, 10.778], [5.399, 0.698, 6.543], [0.919, 1.138, 10.269], [9.068, 5.229, 12.382], [6.539, 5.139, 12.925], [2.607, 8.357, 13.219], [10.019, 5.732, 13.571], [7.771, 4.256, 12.315], [5.242, 8.067, 8.6], [7.428, 3.947, 10.751], [6.486, 5.682, 15.665], [3.756, 8.474, 9.172], [8.5, 3.417, 5.058], [6.584, 8.789, 7.978], [4.936, 2.122, 12.481], [4.675, 4.76, 18.684], [1.533, 9.385, 6.997], [3.312, 3.668, 7.291], [7.314, 9.8, 9.027], [6.516, 0.862, 13.982], [0.505, 9.265, 9.39], [5.182, 1.82, 7.733], [0.034, 0.497, 14.712], [8.008, 2.956, 13.278], [3.782, 3.166, 12.124], [1.046, 8.33, 8.176], [0.725, 9.469, 11.836], [8.446, 9.672, 24.408], [4.948, 0.607, 25.935], [4.967, 9.894, 18.338], [1.546, 0.186, 20.74], [1.291, 6.889, 21.815], [5.246, 5.611, 20.459], [10.23, 9.314, 20.271], [6.821, 9.413, 20.287], [10.204, 2.749, 21.759], [10.194, 5.54, 24.126], [1.442, 4.42, 24.412], [3.196, 0.284, 24.123], [3.195, 5.531, 24.117], [1.378, 9.394, 22.321], [10.196, 0.289, 24.115], [8.148, 4.516, 18.176], [1.362, 5.412, 20.37], [6.696, 7.007, 25.508], [1.444, 0.606, 25.936], [2.63, 3.616, 19.879], [4.912, 10.349, 20.368], [1.442, 3.048, 25.886], [3.456, 1.155, 20.964], [10.166, 4.191, 20.28], [4.941, 3.049, 25.89], [8.467, 5.392, 20.552], [3.194, 3.005, 23.93], [4.318, 3.82, 16.372], [6.784, 2.866, 21.856], [8.443, 5.859, 25.942], [4.984, 9.391, 22.213], [1.444, 4.206, 22.198], [8.908, 7.186, 17.306], [6.168, 1.321, 20.862], [10.195, 8.262, 23.929], [6.695, 8.261, 23.925], [6.819, 8.084, 21.792], [10.196, 7.01, 25.514], [4.945, 5.858, 25.931], [5.126, 6.895, 22.048], [10.196, 3.013, 23.928], [8.461, 1.669, 21.909], [3.196, 7.004, 25.504], [3.195, 8.257, 23.921], [10.197, 1.756, 25.51], [6.697, 0.288, 24.118], [6.696, 1.754, 25.513], [3.034, 2.908, 21.811], [1.402, 1.67, 22.17], [8.447, 0.606, 25.936], [1.445, 9.671, 24.407], [3.196, 1.754, 25.514], [10.16, 8.054, 21.856], [4.871, 3.93, 22.112], [8.445, 8.301, 25.881], [3.219, 7.817, 21.839], [4.945, 8.299, 25.879], [8.447, 3.048, 25.883], [4.945, 4.416, 24.411], [6.696, 5.536, 24.12], [8.446, 4.423, 24.413], [4.278, 6.723, 16.552], [3.255, 1.032, 16.25], [8.54, 6.829, 22.06], [1.448, 8.3, 25.88], [4.947, 9.67, 24.407], [8.49, 9.455, 22.234], [8.442, 0.261, 20.398], [1.448, 5.858, 25.937], [6.784, 4.203, 20.396], [6.69, 3.009, 23.932], [3.25, 6.042, 20.711], [7.423, 8.05, 14.536], [8.725, 9.697, 18.375], [10.314, 1.28, 20.3], [6.481, 8.051, 16.991], [4.842, 8.242, 17.632], [8.498, 4.175, 22.27], [4.154, 5.357, 15.307], [8.261, 2.887, 17.544], [9.907, 2.757, 17.119], [4.736, 7.35, 19.106], [0.927, 4.822, 16.827], [0.392, 4.397, 14.004], [7.4, 2.557, 15.889], [1.55, 5.735, 18.346], [2.201, 5.511, 15.577], [9.972, 6.821, 19.872], [2.205, 10.469, 17.016], [1.939, 3.274, 17.29], [7.948, 1.729, 18.856], [0.592, 0.465, 16.241], [3.134, 8.908, 16.822], [6.934, 6.71, 20.177], [9.188, 6.024, 14.947], [9.751, 8.291, 18.492], [3.646, 3.419, 18.189], [0.723, 8.672, 17.73], [7.708, 6.918, 15.728], [0.384, 9.464, 14.305], [4.492, 2.013, 18.55], [3.081, 9.151, 20.386]]}, "structure_after_r2SCAN": {"cell_angstrom": [10.5, 10.5, 31.0], "elements": "O O Si O Si Si Si O O O O Si O O O O O O O Si O Si O Si O Si Si O O Si O Si O O O O O Si O O Si O Si Si O O Si O O O O Si Si O O O Si O Si O O O O O O O O Si O Si Si O Hf O O Hf O Hf O O Hf O Hf O O O O O Hf Hf O O Hf O O O O Hf O O Hf O O O O O O O Hf Hf O O O O Hf O Hf O Hf Hf O O Hf Hf Hf O O Hf O O Hf O Hf O O O O Hf O Hf O O O O O O O O Mo O Te Mo O O Te O O O O O Mo O O O O O O Mo Mo O Mo O O O", "tags": "011100011011011010010101011011011011110001000101111110110001100010011101221111111222212112211211212112111122122121222221122211212222211122112121111111111111111111111111111111", "positions_angstrom": [[1.367, 3.552, 9.089], [3.052, 2.636, 10.853], [6.818, 5.001, 9.621], [4.273, 4.76, 11.918], [2.68, 0.043, 7.294], [1.785, 3.06, 7.593], [7.221, 2.867, 5.978], [4.717, 9.993, 12.778], [7.382, 8.523, 11.439], [1.906, 1.447, 7.526], [6.618, 0.584, 11.246], [4.053, 8.586, 12.345], [5.672, 4.278, 8.681], [2.205, 1.219, 18.68], [4.901, 7.236, 12.719], [3.459, 10.0, 8.64], [2.759, 3.356, 13.389], [0.466, 3.497, 6.668], [2.461, 7.602, 8.619], [1.152, 3.309, 13.223], [6.526, 1.433, 5.576], [1.084, 8.675, 13.146], [8.234, 2.994, 7.33], [7.592, 9.856, 10.659], [9.153, 5.465, 6.6], [5.444, 5.889, 11.985], [7.79, 1.891, 14.399], [6.089, 9.77, 6.81], [9.092, 0.052, 10.765], [5.737, 0.75, 12.562], [8.081, 5.749, 8.918], [0.144, 10.276, 10.563], [0.732, 3.468, 11.667], [5.876, 3.805, 6.19], [0.721, 1.828, 13.707], [0.394, 7.198, 13.226], [5.975, 6.097, 10.489], [1.478, 2.68, 10.448], [10.291, 7.312, 7.913], [7.688, 7.738, 7.388], [4.943, 3.433, 7.501], [9.061, 0.942, 14.746], [8.811, 6.591, 7.721], [9.366, 3.856, 6.448], [3.839, 0.305, 6.146], [3.72, 8.488, 10.779], [5.399, 0.698, 6.543], [0.901, 1.193, 10.333], [9.1, 5.347, 12.48], [6.571, 5.206, 12.95], [2.69, 8.442, 13.246], [10.085, 5.863, 13.635], [7.821, 4.349, 12.343], [5.242, 8.067, 8.6], [7.479, 4.019, 10.786], [6.542, 6.402, 15.565], [3.756, 8.474, 9.172], [8.5, 3.417, 5.058], [6.584, 8.789, 7.978], [4.982, 2.197, 12.514], [5.029, 5.427, 18.916], [1.533, 9.385, 6.997], [3.312, 3.668, 7.291], [7.314, 9.8, 9.027], [6.612, 0.904, 13.942], [0.505, 9.265, 9.39], [5.182, 1.82, 7.733], [0.139, 0.677, 14.663], [8.093, 3.031, 13.273], [3.818, 3.228, 12.147], [1.046, 8.33, 8.176], [0.786, 9.53, 11.848], [8.786, 10.619, 24.499], [5.288, 1.555, 26.026], [5.385, 10.612, 18.38], [1.81, 1.082, 20.771], [1.598, 7.788, 21.878], [5.589, 6.568, 20.545], [10.589, 10.219, 20.299], [7.104, 10.554, 20.455], [10.5, 3.664, 21.841], [10.533, 6.487, 24.218], [1.781, 5.368, 24.503], [3.536, 1.231, 24.215], [3.534, 6.479, 24.208], [1.726, 10.303, 22.392], [10.536, 1.236, 24.207], [8.019, 4.949, 17.616], [1.758, 6.257, 20.486], [7.035, 7.955, 25.6], [1.783, 1.553, 26.028], [2.949, 4.489, 20.043], [5.159, 11.323, 20.39], [1.781, 3.996, 25.977], [3.591, 2.012, 20.937], [10.45, 5.154, 20.423], [5.28, 3.997, 25.981], [8.809, 6.391, 20.839], [3.533, 3.953, 24.021], [4.533, 4.595, 16.554], [7.054, 3.832, 21.937], [8.782, 6.807, 26.034], [5.271, 10.355, 22.287], [1.825, 5.097, 22.296], [9.218, 7.82, 17.29], [5.96, 2.452, 21.253], [10.534, 9.21, 24.02], [7.034, 9.208, 24.017], [7.112, 9.116, 21.89], [10.535, 7.957, 25.606], [5.285, 6.806, 26.022], [5.448, 7.88, 22.114], [10.536, 3.96, 24.02], [8.69, 2.613, 21.779], [3.536, 7.952, 25.596], [3.535, 9.205, 24.012], [10.536, 2.704, 25.601], [7.036, 1.236, 24.21], [7.036, 2.702, 25.605], [3.4, 3.739, 21.916], [1.682, 2.579, 22.261], [8.786, 1.554, 26.027], [1.785, 10.619, 24.499], [3.535, 2.702, 25.605], [10.507, 9.012, 21.949], [5.187, 4.994, 22.229], [8.784, 9.249, 25.973], [3.532, 8.758, 21.916], [5.284, 9.247, 25.97], [8.787, 3.995, 25.975], [5.284, 5.364, 24.502], [7.036, 6.483, 24.211], [8.785, 5.371, 24.505], [4.388, 7.48, 16.563], [3.394, 1.908, 16.284], [8.868, 7.814, 22.277], [1.787, 9.247, 25.972], [5.286, 10.618, 24.499], [8.869, 10.41, 22.302], [8.917, 1.104, 20.358], [1.787, 6.806, 26.029], [7.197, 5.198, 20.479], [7.03, 3.957, 24.024], [3.593, 7.021, 20.747], [7.983, 8.516, 14.528], [8.989, 10.367, 18.43], [10.662, 2.253, 20.323], [6.744, 8.718, 16.862], [5.173, 9.018, 17.603], [8.851, 5.099, 22.435], [4.296, 6.076, 15.388], [8.346, 3.287, 17.36], [10.017, 3.232, 17.006], [5.125, 8.072, 19.044], [1.111, 5.442, 17.023], [0.51, 4.566, 14.044], [7.448, 2.642, 15.837], [1.718, 6.506, 18.443], [2.313, 6.066, 15.701], [10.219, 7.751, 19.987], [2.443, 11.227, 17.006], [2.166, 3.992, 17.606], [8.081, 2.394, 18.926], [0.823, 0.882, 16.133], [3.491, 9.756, 16.827], [7.3, 7.728, 20.334], [9.281, 6.198, 15.041], [10.017, 8.958, 18.488], [3.967, 4.155, 18.327], [1.024, 9.332, 17.808], [7.983, 7.382, 15.743], [0.525, 9.634, 14.35], [4.74, 2.689, 18.695], [3.443, 10.028, 20.417]]}, "run_times": ["melt and quench of 2 cells with the learned potential PET-MAD, 64 runs (174 atoms): 2,649 to 7,517 s each on 4 vCPUs (AMD EPYC, Intel Xeon).", "r²SCAN relaxation, 128 runs (174 atoms): 119 to 996 s each on 16 vCPUs (AMD EPYC, Intel Xeon).", "HSE06 single point, 4 runs (174 atoms): 611 to 1,104 s each on 16 vCPUs (AMD EPYC, Intel Xeon)."]}